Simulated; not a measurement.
{"formula": "RbScSnTe3", "space_group": "P2_1/m", "property": "Mössbauer parameters", "of": {"nucleus": "119Sn"}, "method": {"name": "r²SCAN+rVV10", "program": "dft", "known_error": "In our tests its isomer shifts missed 27 measured ones by 0.12 mm/s on average, and its splittings were typically a quarter off, and too large for tin(II)."}, "notes": ["The parameters are for atoms at rest. Velocities are for the γ ray of 23.87 keV. The splitting has the sign of eQVzz, for the excited level's tabulated quadrupole moment Q of −132 mb (Stone, IAEA, INDC(NDS)-0833, 2021).", "The isomer shift is against CaSnO₃ or SnO₂, from the density at the nucleus by a straight line that is fitted to the measured shifts of 27 sites. How well it ranks similar crystals hasn't been tested.", "Spin–orbit coupling is left out, which can move the gradients at and beside Sn and Te. In our tests it moved some heavy elements' by next to nothing, and Bi's in Bi₂Se₃ by over half.", "The remaining notes are on the crystal's structure and ground state.", "Without spin–orbit coupling, a narrow gap in r²SCAN+rVV10 of a compound of Sb, Te, Hg or Tl can be too wide as well as too narrow."], "structure": {"cell": {"a": 9.347, "b": 4.293, "c": 11.381, "beta": 109.79}, "sites": [["Rb", "2e", 0.2143, 0.25, 0.2622], ["Sc", "2e", 0.6292, 0.25, 0.1538], ["Sn", "2e", 0.1302, 0.25, 0.5544], ["Te", "2e", 0.1347, 0.25, 0.8038], ["Te", "2e", 0.5957, 0.25, 0.8921], ["Te", "2e", 0.6463, 0.25, 0.4222]], "relaxed_in": "r²SCAN+rVV10", "starting_structure": "a calculated one from the Alexandria database"}, "values": {"sites": {"Sn": {"isomer_shift_mm_per_s": 2.79, "quadrupole_splitting_mm_per_s": 0.71, "Vzz_1e21_V_per_m2": -8.34, "asymmetry": 0.41, "Vzz_axis": "at 38° to its shortest bond (to Te)"}}}, "ground_state": {"method": "r²SCAN+rVV10", "program": "dft", "energy_above_hull_meV_per_atom": 9, "magnetic_order": "none"}, "notes_on_the_results": {"notes": ["By Löwdin's projections, Sn's valence shell holds 1.65 s and 2.26 p electrons, of which the p orbital along the axis of Vzz holds 0.82 electrons, and the two across it 0.72 each on average. These counts move charge from anions to cations, so they compare only between sites with like neighbours, and to about 0.03 electron. In our tests an imbalance of under 0.2 electron followed the gradient poorly. In a few test crystals an s electron was worth about +3.6 mm/s of shift, and a p electron −0.4."]}, "run_times": {"this_property": ["r²SCAN+rVV10 single point with electric field gradients (12 atoms, 96 k-points): 13 s on 16 vCPUs (Intel Xeon).", "r²SCAN+rVV10 single point (12 atoms, 96 k-points): 29 s on 16 vCPUs (Intel Xeon).", "Together these used 11 vCPU-minutes."]}}